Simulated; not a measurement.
{"formula": "In2GeSe4", "space_group": "C2/m", "property": "phonon spectrum", "method": {"name": "harmonic phonons by finite displacements in r²SCAN+rVV10", "program": "Our DFT code for the forces and phonopy 4.13 for the interpolation, with our own scripts for the force constants and sums", "known_error": "In our tests of r²SCAN, 11 of 136 crystals with a measured structure had an imaginary mode, and in 7 crystals whose lowest mode was at 20i to 73i cm⁻¹, VASP's lay within 9 cm⁻¹ of it."}, "notes": ["The force constants are from frozen waves at 6 distinct wavevectors, on a superlattice that is at least 7 Å across.", "The LO–TO splitting is from Born charges and ε∞ found by perturbation theory in our DFT code with r²SCAN.", "The optical frequencies at Γ are without the shift of the longitudinal modes.", "The zone's boundary is listed only where a wave doubles the cell.", "The dispersion's lines are in the reciprocal axes of the conventional cell, and run from Γ up to the wave that doubles the primitive cell. A point with * is interpolated, which is least sure for the lowest branches, and can make a real mode imaginary. At ζ = 0 the longitudinal modes have their shift for that direction. On a superlattice under 10 Å across, a low mode with * can be off by half or more, as one was in our test of HfVGe.", "A negative frequency is an imaginary one.", "Wavevectors q are in the reciprocal axes of the conventional cell."], "caution": "Some of these results are doubtful; see the notes after them.", "values": {"has_imaginary_modes": true, "most_imaginary_frequency_cm-1": -44, "most_imaginary_at": "q = (0, 0, 1/2)", "highest_frequency_cm-1": 211, "optical_frequencies_at_gamma_cm-1": [-35, 21, 55, 55, 73, 81, 100, 118, 126, 128, 148, 149, 152, 164, 168, 184, 198, 198], "highest_longitudinal_frequency_at_gamma_cm-1": 209, "frequencies_at_zone_boundary_cm-1": {"q = (0, 0, 1/2)": [-44, 29, 35, 40, 45, 47, 60, 81, 99, 105, 119, 131, 133, 152, 154, 154, 162, 163, 181, 201, 206], "q = (1, 0, 1/2)": [-18, 20, 58, 59, 62, 74, 81, 89, 107, 109, 113, 126, 131, 142, 152, 161, 172, 174, 177, 193, 204], "q = (1, 0, 0)": [16, 29, 37, 48, 55, 67, 68, 92, 112, 112, 114, 126, 145, 148, 151, 162, 163, 169, 184, 201, 211], "q = (1/2, 1/2, 1/2)": [31, 49, 54, 59, 70, 72, 80, 94, 104, 107, 109, 118, 129, 157, 159, 165, 168, 179, 185, 192, 194], "q = (1/2, 1/2, 0)": [33, 41, 56, 57, 78, 82, 87, 98, 99, 109, 111, 139, 139, 147, 150, 158, 173, 176, 181, 184, 190]}, "dispersion_cm-1": {"(ζ, 0, 0)": {"ζ = 0": [0, 0, 0, 21, 55, 55, 57, 73, 100, 109, 126, 128, 145, 149, 149, 152, 164, 183, 184, 198, 206], "ζ = 1/4*": [10, 14, 23, 33, 55, 58, 58, 72, 98, 103, 129, 133, 142, 148, 152, 152, 163, 179, 187, 197, 207], "ζ = 1/2*": [18, 23, 41, 42, 55, 55, 71, 74, 95, 101, 128, 137, 141, 147, 152, 157, 163, 174, 188, 197, 209], "ζ = 3/4*": [21, 25, 39, 48, 55, 60, 69, 94, 96, 107, 124, 131, 145, 146, 152, 162, 163, 170, 186, 199, 210], "ζ = 1": [16, 29, 37, 48, 55, 67, 68, 92, 112, 112, 114, 126, 145, 148, 151, 162, 163, 169, 184, 201, 211]}, "(0, ζ, 0)": {"ζ = 0": [-35, 0, 0, 0, 51, 55, 73, 81, 100, 109, 118, 126, 128, 148, 149, 164, 168, 184, 198, 198, 199], "ζ = 1/4*": [17, 35, 52, 57, 63, 74, 76, 88, 101, 115, 117, 122, 132, 144, 148, 162, 175, 179, 182, 190, 196], "ζ = 1/2*": [40, 55, 56, 62, 80, 82, 88, 91, 92, 108, 117, 124, 142, 143, 155, 165, 170, 176, 179, 187, 189], "ζ = 3/4*": [42, 45, 47, 57, 77, 82, 86, 96, 101, 108, 128, 132, 132, 138, 158, 165, 167, 171, 176, 191, 196], "ζ = 1": [16, 29, 37, 48, 55, 67, 68, 92, 112, 112, 114, 126, 145, 148, 151, 162, 163, 169, 184, 201, 211]}, "(0, 0, ζ)": {"ζ = 0": [-10, 0, 0, 0, 21, 55, 55, 73, 94, 100, 118, 126, 128, 149, 152, 164, 168, 184, 196, 198, 208], "ζ = 1/8*": [-18, 10, 12, 22, 27, 54, 56, 70, 93, 102, 118, 128, 129, 149, 152, 163, 168, 180, 192, 199, 209], "ζ = 1/4*": [-31, 21, 22, 25, 52, 52, 57, 63, 92, 106, 120, 129, 130, 149, 152, 163, 167, 172, 186, 200, 209], "ζ = 3/8*": [-40, 28, 31, 33, 49, 52, 59, 75, 92, 110, 119, 131, 132, 149, 152, 161, 162, 166, 182, 201, 207], "ζ = 1/2": [-44, 29, 35, 40, 45, 47, 60, 81, 99, 105, 119, 131, 133, 152, 154, 154, 162, 163, 181, 201, 206]}}, "density_of_states": {"bin_width_cm-1": 20, "percent_of_modes": [1, 6, 11, 12, 10, 13, 9, 10, 15, 12, 2], "percent_imaginary": 0.4}, "mean_frequency_cm-1": null, "zero_point_energy_meV_per_atom": null, "vibrational_entropy_J_per_K_mol_atoms": null, "isochoric_heat_capacity_J_per_K_mol_atoms": null}, "structure": {"cell": {"a": 14.169, "b": 3.993, "c": 6.787, "beta": 114.85}, "sites": [["In", "4i", 0.27, 0, 0.2872], ["Ge", "2a", 0, 0, 0], ["Se", "4i", 0.1206, 0, 0.4467], ["Se", "4i", 0.3637, 0, 0.0131]], "relaxed_in": "r²SCAN+rVV10", "starting_structure": "a calculated one from the Alexandria database"}, "ground_state": {"method": "r²SCAN+rVV10", "program": "our DFT code", "energy_above_hull_meV_per_atom": 64, "magnetic_order": "none"}, "notes_on_the_results": {"notes": ["There are imaginary modes at 3 of the 6 wavevectors that were calculated. The lowest calculated mode is 44i cm⁻¹ at q = (0, 0, 1/2). It has 74% of its kinetic energy on Se and 22% on Ge. Se moves furthest. So the crystal would distort at 0 K, unless zero-point motion prevents it. Heat can make such a structure stable, which harmonic phonons can't show.", "The sums over the modes don't count as values, since they need every mode to be real. With every imaginary mode, which is 0.4% of all, taken as a real one of the same size, the sums over the zone give a mean frequency of 116 cm⁻¹, a zero-point energy of 21.6 meV per atom, and at 298 K an entropy of 43.0 and a heat capacity of 24.2 J/(K·mol of atoms).", "The remaining notes are on the crystal's structure and ground state.", "In r²SCAN+rVV10, a gap as narrow as this crystal's is often half the real one, or less."]}, "run_times": {"this_property": ["Our DFT code, r²SCAN+rVV10 single point, 65 runs: from 17 s (7 atoms, 384 k-points) to 51 s (14 atoms, 192 k-points) on 16 vCPUs (AMD EPYC), summing to 39 min.", "Our DFT code, r²SCAN DFPT permittivity and Born charges with their ground state (7 atoms, 240 k-points, further k-points of its own for the field's response): 5.7 min on 4 vCPUs (Intel Xeon Platinum 8488C).", "phonopy, phonon spectrum and thermal properties from given force constants (7 atoms): 2 s on 4 vCPUs (AMD EPYC).", "phonopy, phonon density of states from given force constants (7 atoms): 2 s on 4 vCPUs (AMD EPYC).", "phonopy, phonon dispersion from given force constants (7 atoms): 1 s on 4 vCPUs (AMD EPYC).", "Together these used 11 vCPU-hours."]}}